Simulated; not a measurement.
{"material": "amorphous SiO₂/largely crystalline HfO₂ with an oxide layer of 75% Ho and 25% Gd", "family": "dipole layers between amorphous silica and largely crystalline hafnia", "design": {"dopant": "Ho", "codopant": "Gd", "share": 25}, "added_cations_1e14_per_cm2": {"Gd": 1.81, "Ho": 5.44}, "method": "Learned potentials made this structure. NEP89 quenched the two films, and PET-MAD relaxed them, and then, with every mass set to 25 u, melted the middle of the stack at 5000 K, held it at 3200 K for 4.5 ps, cooled it to 1400 K in 9 ps and then to 100 K, and relaxed it. r²SCAN in VASP at 420 eV (PAW, Γ point, dipole correction) then relaxed it for up to 12 steps, towards 0.12 eV/Å. Atoms tagged 0 stayed where the potentials put them, and those tagged 2 moved as one body. A threshold shift is the vacuum step of a blank, which is the same stack with a layer of HfO₂, less this stack's. The learned potential is poor for open 4f shells, so it melted Y in place of Gd, and only the DFT relaxation tells the two apart. There Gd is trivalent, with its 4f electrons held in the core, so their levels are left out of the gap. The learned potential is poor for open 4f shells, so it melted Y in place of Ho, and only the DFT relaxation tells the two apart. There Ho is trivalent, with its 4f electrons held in the core, so their levels are left out of the gap. Our DFT code has no PAW file of Eu, Gd or Yb with 4f in the core, so VASP calculated these cells. The undoped ones are our DFT code's.", "check_against_measurements": "This method missed its check: for six elements, differences between mean shifts were 0.32 V off, where 0.25 was allowed and predicting no change gives 0.44. That supports a large change's direction, and not its size. The other quantities are unchecked. Measured with Gd alone, in other stacks: about −0.35 V from a cap of unknown dose, though +0.11 V without the gate's silicon overlayer (Caraveo-Frescas et al., Applied Physics Letters, 2012). No measured shift was compared for Ho.", "limits": "There is no silicon channel, gate metal or fixed charge, and the layer was put at the interface by hand. The potentials have no explicit long-range electrostatics. PET-MAD's energies favour large dipoles more than r²SCAN's do, so it probably exaggerates differences between layers. The slab's free faces can set its gap. The melt's height is fixed by an assumed volume for each oxide, which the added thickness mostly repeats.", "note": "This is one small glass. Its step scatters from glass to glass by 0.6 to 1.2 V, depending on the layer, so only the mean of many is a prediction. A state's shares are of its weight inside VASP's PAW spheres, and another division would give other shares.", "caution": "Some of these results are doubtful; see the notes after them.", "zero_of_the_shifts": "The blank only adds HfO₂ to HfO₂, which should shift nothing, yet its vacuum step lies 0.26 ± 0.05 V from that of the stack with no layer, for an unknown cause. So the zero of these shifts is unsure by about that much, and those from the blank were mostly more negative than the measured ones. This layer's mean shift is negative from the blank and positive from the stack with no layer, so the calculation doesn't show which way it moves a threshold.", "threshold_shift_of_all_cells_V": {"mean": -0.245, "standard_error": 0.076, "cells": 127, "mean_from_the_stack_with_no_layer": 0.015}, "r2SCAN": {"vacuum_step_hafnia_less_silica_eV": -2.131, "slab_gap_eV": 3.603, "highest_filled_state_shares": {"O": 0.91, "Si": 0.0, "Hf": 0.05, "Ho": 0.02, "Gd": 0.02}, "lowest_empty_state_shares": {"O": 0.14, "Si": 0.0, "Hf": 0.86, "Ho": 0.0, "Gd": 0.0}, "threshold_shift_V": 1.155, "largest_force_left_eV_per_angstrom": 0.257, "dopants": {"Gd": {"effective_coordination_number": 4.34, "oxygen_bond_angstrom": 2.224, "share_of_its_oxygens_on_Si": 0.44, "share_of_its_oxygens_on_Hf": 0.33}, "Ho": {"effective_coordination_number": 4.98, "oxygen_bond_angstrom": 2.242, "share_of_its_oxygens_on_Si": 0.29, "share_of_its_oxygens_on_Hf": 0.67}}, "Si_O_Si_bridges": 44, "oxygens_on_one_Si": 9, "O_O_bonds": 0}, "structure_from_the_learned_potentials": {"cell_angstrom": [10.5, 10.5, 29.0], "elements": "O O O O O O Si O Si Si Si O O O O O Si Si Si O O O O O O Si Si Si O O O Si O O O O Si O O O O Si O O O O Si Si O O Si Si O O Si O O O O O Si Si Si Si O O O Si O O O Si O O Hf O O Hf O Hf O O O Hf O Hf O O O O Hf O Hf Hf Hf Hf O O O O O O Hf O O O Hf O Hf O O O O Hf O O Hf Hf O O O Hf O O Hf O Hf O O O Hf Hf O O O Hf Hf O O O O Hf O O O Ho O O Ho O Ho Ho Gd Gd O O O O O Ho O Ho O O", "tags": "10111001101101000101001001100010000101111001000010001111001111100101010121112212222122111221211121121122211112112222121221122112211122122111222111111111111111111111", "positions_angstrom": [[8.302, 2.697, 9.65], [5.072, 6.774, 6.348], [5.279, 6.463, 9.941], [7.502, 4.622, 11.109], [8.344, 7.651, 13.312], [7.881, 7.636, 6.011], [1.552, 8.604, 6.354], [7.327, 7.894, 10.871], [4.25, 5.235, 9.669], [4.148, 9.952, 6.186], [6.129, 7.811, 9.746], [2.883, 8.572, 10.301], [2.979, 3.093, 6.255], [5.222, 0.202, 11.93], [3.766, 5.393, 8.078], [9.77, 1.144, 8.443], [4.413, 2.364, 6.487], [9.906, 3.942, 13.345], [8.202, 1.289, 8.847], [5.196, 3.897, 10.05], [1.189, 4.68, 7.837], [5.832, 3.13, 6.179], [3.608, 9.749, 18.041], [2.469, 7.542, 7.218], [9.342, 5.638, 5.29], [1.29, 8.331, 10.286], [3.951, 9.719, 10.968], [9.357, 4.074, 5.737], [6.7, 7.83, 8.203], [0.802, 9.751, 7.217], [0.943, 6.869, 9.645], [0.252, 5.694, 8.698], [4.373, 0.968, 5.639], [9.897, 6.681, 7.698], [2.63, 5.498, 5.755], [8.551, 4.814, 13.783], [3.447, 0.871, 8.64], [0.804, 8.404, 11.856], [0.559, 9.68, 9.682], [7.684, 10.112, 12.424], [9.817, 3.571, 11.758], [7.42, 2.819, 6.459], [1.883, 1.278, 8.457], [6.706, 2.223, 11.785], [0.444, 3.66, 5.649], [4.423, 2.023, 8.075], [1.805, 4.212, 6.38], [0.62, 0.262, 8.456], [6.813, 6.149, 14.953], [3.784, 10.035, 7.779], [9.432, 7.019, 6.158], [6.34, 7.835, 6.625], [3.084, 5.165, 10.769], [9.731, 4.901, 9.61], [7.217, 8.422, 12.415], [3.125, 1.626, 16.266], [8.34, 2.939, 5.051], [7.462, 1.465, 7.392], [5.372, 4.262, 12.724], [3.575, 0.622, 10.203], [6.719, 0.613, 11.437], [8.847, 3.936, 10.507], [6.14, 3.762, 11.367], [3.541, 6.37, 6.803], [8.438, 3.956, 7.135], [7.354, 0.388, 9.916], [2.795, 9.296, 5.481], [1.771, 8.932, 13.056], [5.598, 9.187, 6.061], [5.234, 9.084, 10.13], [0.24, 7.899, 5.614], [8.304, 6.384, 14.375], [7.85, 3.029, 21.931], [3.116, 5.597, 15.03], [2.498, 3.143, 19.812], [0.784, 2.63, 18.92], [7.849, 10.03, 21.932], [4.011, 1.275, 22.428], [8.844, 9.977, 18.182], [1.346, 6.524, 23.524], [7.894, 1.277, 23.889], [10.378, 6.526, 22.13], [10.377, 3.026, 22.132], [5.184, 4.773, 18.503], [2.641, 4.775, 23.9], [1.346, 3.024, 23.524], [1.016, 10.422, 18.576], [3.883, 8.318, 20.307], [1.143, 4.738, 16.685], [7.893, 4.776, 23.887], [6.6, 3.024, 23.518], [9.06, 8.244, 20.259], [9.263, 4.775, 22.416], [9.966, 1.201, 18.171], [7.778, 6.45, 19.718], [2.596, 9.898, 19.753], [0.2, 1.274, 23.944], [1.417, 8.108, 19.71], [6.432, 6.362, 18.17], [5.454, 1.274, 23.949], [3.36, 1.3, 20.19], [2.188, 7.586, 13.881], [1.346, 10.024, 23.524], [0.199, 4.776, 23.946], [2.6, 6.528, 21.942], [6.573, 4.795, 20.087], [3.042, 3.722, 16.065], [6.089, 10.325, 18.767], [1.145, 6.415, 15.341], [10.376, 10.024, 22.133], [9.113, 4.65, 20.225], [6.597, 8.126, 19.928], [5.124, 10.024, 22.137], [6.6, 6.523, 23.517], [2.641, 1.278, 23.901], [5.453, 8.273, 23.949], [5.229, 8.259, 18.381], [9.264, 1.275, 22.416], [3.741, 9.69, 15.075], [2.598, 3.029, 21.941], [7.851, 6.528, 21.931], [7.721, 3.13, 19.78], [1.356, 5.043, 19.616], [2.641, 8.277, 23.898], [4.013, 8.274, 22.427], [8.918, 3.072, 18.056], [10.364, 4.557, 18.364], [5.453, 4.774, 23.949], [7.892, 8.276, 23.886], [9.337, 6.306, 18.283], [2.668, 6.571, 19.852], [7.686, 9.85, 19.824], [0.199, 8.273, 23.946], [5.124, 3.024, 22.137], [3.46, 3.47, 18.131], [6.6, 10.023, 23.518], [9.264, 8.274, 22.416], [5.911, 1.729, 15.233], [6.13, 2.815, 18.579], [5.714, 8.512, 16.558], [5.125, 6.524, 22.135], [4.011, 4.774, 22.428], [2.598, 10.03, 21.942], [3.861, 4.759, 20.302], [3.076, 9.766, 12.455], [10.3, 8.3, 18.31], [9.631, 6.641, 15.263], [9.736, 2.513, 14.078], [4.755, 7.706, 14.889], [5.012, 4.246, 16.4], [2.932, 4.814, 12.88], [6.342, 3.916, 14.709], [4.23, 0.953, 13.979], [9.577, 0.482, 14.316], [8.73, 1.277, 20.14], [10.356, 0.757, 16.274], [3.893, 6.54, 18.279], [5.784, 8.238, 13.093], [1.231, 7.962, 16.604], [5.103, 1.233, 17.349], [0.748, 4.82, 13.666], [2.041, 10.139, 16.316], [3.266, 3.044, 14.103], [0.966, 9.984, 14.029]]}, "structure_after_r2SCAN": {"cell_angstrom": [10.5, 10.5, 29.0], "elements": "O O O O O O Si O Si Si Si O O O O O Si Si Si O O O O O O Si Si Si O O O Si O O O O Si O O O O Si O O O O Si Si O O Si Si O O Si O O O O O Si Si Si Si O O O Si O O O Si O O Hf O O Hf O Hf O O O Hf O Hf O O O O Hf O Hf Hf Hf Hf O O O O O O Hf O O O Hf O Hf O O O O Hf O O Hf Hf O O O Hf O O Hf O Hf O O O Hf Hf O O O Hf Hf O O O O Hf O O O Ho O O Ho O Ho Ho Gd Gd O O O O O Ho O Ho O O", "tags": "10111001101101000101001001100010000101111001000010001111001111100101010121112212222122111221211121121122211112112222121221122112211122122111222111111111111111111111", "positions_angstrom": [[8.234, 2.713, 9.596], [5.072, 6.774, 6.348], [5.396, 6.321, 9.929], [7.576, 4.54, 11.169], [8.517, 7.378, 13.194], [7.881, 7.636, 6.011], [1.552, 8.604, 6.354], [7.451, 7.775, 10.786], [4.33, 5.135, 9.629], [4.148, 9.952, 6.186], [6.201, 7.69, 9.733], [2.892, 8.562, 10.107], [2.979, 3.093, 6.255], [5.342, 0.059, 11.839], [3.766, 5.393, 8.078], [9.77, 1.144, 8.443], [4.413, 2.364, 6.487], [10.091, 3.583, 13.202], [8.202, 1.289, 8.847], [5.297, 3.782, 9.993], [1.189, 4.68, 7.837], [5.832, 3.13, 6.179], [3.907, 9.179, 17.804], [2.469, 7.542, 7.218], [9.342, 5.638, 5.29], [1.311, 8.312, 10.199], [4.009, 9.595, 10.857], [9.357, 4.074, 5.737], [6.7, 7.83, 8.203], [0.802, 9.751, 7.217], [0.974, 6.85, 9.596], [0.252, 5.694, 8.698], [4.373, 0.968, 5.639], [9.897, 6.681, 7.698], [2.63, 5.498, 5.755], [8.763, 4.452, 13.701], [3.447, 0.871, 8.64], [0.899, 8.292, 11.788], [0.545, 9.681, 9.686], [7.815, 9.922, 12.383], [9.906, 3.325, 11.609], [7.42, 2.819, 6.459], [1.883, 1.278, 8.457], [6.831, 2.098, 11.803], [0.444, 3.66, 5.649], [4.423, 2.023, 8.075], [1.805, 4.212, 6.38], [0.62, 0.262, 8.456], [7.002, 5.78, 14.748], [3.784, 10.035, 7.779], [9.432, 7.019, 6.158], [6.34, 7.835, 6.625], [3.168, 5.035, 10.718], [9.739, 4.905, 9.624], [7.386, 8.218, 12.35], [3.382, 1.122, 16.049], [8.34, 2.939, 5.051], [7.462, 1.465, 7.392], [5.431, 4.071, 12.67], [3.621, 0.56, 10.199], [6.844, 0.476, 11.436], [8.892, 3.878, 10.476], [6.233, 3.624, 11.315], [3.541, 6.37, 6.803], [8.438, 3.956, 7.135], [7.446, 0.313, 9.907], [2.795, 9.296, 5.481], [1.978, 8.566, 12.962], [5.598, 9.187, 6.061], [5.276, 8.937, 10.078], [0.24, 7.899, 5.614], [8.504, 6.061, 14.223], [8.174, 2.422, 21.629], [3.311, 5.175, 14.862], [2.826, 2.554, 19.527], [1.108, 2.056, 18.661], [8.174, 9.423, 21.63], [4.336, 0.668, 22.127], [9.151, 9.386, 17.926], [1.67, 5.917, 23.222], [8.218, 0.67, 23.587], [10.702, 5.919, 21.828], [10.701, 2.419, 21.83], [5.505, 4.221, 18.236], [2.965, 4.168, 23.598], [1.671, 2.417, 23.222], [1.298, 9.854, 18.368], [4.198, 7.715, 20.036], [1.402, 4.235, 16.459], [8.218, 4.169, 23.585], [6.925, 2.416, 23.216], [9.376, 7.651, 19.99], [9.588, 4.168, 22.114], [10.257, 0.63, 17.98], [8.105, 5.872, 19.432], [2.896, 9.294, 19.483], [0.524, 0.667, 23.642], [1.744, 7.5, 19.397], [6.763, 5.788, 17.901], [5.778, 0.666, 23.648], [3.674, 0.705, 19.9], [2.33, 7.126, 13.634], [1.671, 9.416, 23.222], [0.524, 4.168, 23.644], [2.924, 5.921, 21.64], [6.912, 4.223, 19.8], [3.295, 3.267, 15.851], [6.379, 9.789, 18.549], [1.369, 5.967, 15.134], [10.7, 9.417, 21.831], [9.436, 4.048, 19.959], [6.931, 7.545, 19.632], [5.449, 9.417, 21.835], [6.924, 5.916, 23.216], [2.965, 0.671, 23.599], [5.777, 7.666, 23.647], [5.534, 7.707, 18.13], [9.588, 0.668, 22.115], [3.952, 9.154, 14.939], [2.923, 2.422, 21.639], [8.175, 5.921, 21.629], [8.021, 2.555, 19.501], [1.699, 4.44, 19.345], [2.966, 7.67, 23.596], [4.337, 7.667, 22.125], [9.23, 2.5, 17.82], [10.678, 3.966, 18.13], [5.778, 4.167, 23.647], [8.217, 7.669, 23.584], [9.678, 5.718, 18.042], [2.988, 5.98, 19.572], [7.991, 9.268, 19.538], [0.523, 7.666, 23.644], [5.449, 2.417, 21.835], [3.801, 2.88, 17.867], [6.925, 9.416, 23.217], [9.588, 7.667, 22.114], [6.141, 1.34, 15.098], [6.43, 2.271, 18.298], [6.037, 8.021, 16.343], [5.449, 5.916, 21.833], [4.336, 4.167, 22.126], [2.923, 9.423, 21.64], [4.193, 4.17, 20.019], [3.266, 9.425, 12.368], [10.59, 7.724, 18.05], [9.853, 6.313, 15.09], [9.987, 2.13, 13.885], [5.001, 7.243, 14.727], [5.259, 3.844, 16.146], [3.098, 4.443, 12.757], [6.566, 3.529, 14.499], [4.395, 0.531, 13.914], [9.802, 0.066, 14.12], [9.038, 0.691, 19.874], [10.597, 0.303, 16.09], [4.213, 5.974, 18.014], [5.962, 8.021, 13.023], [1.526, 7.474, 16.399], [5.354, 0.714, 17.151], [0.934, 4.452, 13.515], [2.289, 9.653, 16.155], [3.408, 2.63, 13.937], [1.251, 9.581, 14.014]]}, "notes_on_the_results": {"known_limit": "Where our DFT code holds a lanthanide's 4f shell in the core, it uses pslibrary's PAW files with an added f projector. That projector was set by agreement with VASP, so a repeat in VASP isn't wholly independent. "}, "run_times": ["melt and quench of 2 cells with the learned potential PET-MAD, 64 runs (164 atoms): 2,476 to 5,236 s each on 4 vCPUs (AMD EPYC, Intel Xeon).", "r²SCAN relaxation in VASP, 128 runs (164 atoms): 1,748 to 6,874 s each on 16 vCPUs (AMD EPYC, Intel Xeon).", "HSE06 single point in VASP, 4 runs (164 atoms): 1,313 to 2,103 s each on 16 vCPUs (AMD EPYC, Intel Xeon)."]}